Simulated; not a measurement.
{"formula": "Ca3NiP4", "space_group": "Immm", "property": "optical response and colour of a metal", "method": {"name": "r²SCAN", "program": "dft", "known_error": "In our tests on 21 metals, its reflectance near 633 nm missed the measured one by 4 percentage points in the median, but by 19 to 28 in copper, TiN and AuAl₂, and in an earlier test by 38 in VN."}, "notes": ["The spectrum is that of independent particles, without local fields or spin–orbit coupling. The free electrons' damping isn't calculated, but taken as 0.1 eV. The transitions between bands are smeared by 0.1 eV, and their lifetimes, which would smooth peaks and dips, are left out.", "A reflectance is a flat surface's at normal incidence, and the colour is that of its mirror reflection in daylight. They and ε are means over polarisations. The film is free-standing and has that mean ε, and the sunlight is AM1.5G. The sphere is far smaller than the wavelength, and a value for a range is a mean over photon energy. The dip is the lowest clear local minimum from 390 to 750 nm, and its place is only rough."], "caution": "Some of these results are doubtful; see the notes after them.", "values": {"unscreened_plasma_energy_of_free_electrons_eV": null, "polarisation_of_plasmon_and_onset": "none, as they are those of the mean ε", "lowest_plasmon_eV": null, "interband_onset_eV": null, "reflectance_percent": {"450 nm": 30, "550 nm": 31, "633 nm": 37, "650 nm": 39}, "permittivity_at_633_nm": {"ε1": 4.9, "ε2": 6.2}, "dip_in_reflectance": {"wavelength_nm": 460, "reflectance_percent": 30}, "interband_ε2": {"0.5 eV": 9.6, "0.75 eV": 5.0, "1 eV": 3.3, "1.25 eV": 2.5, "1.5 eV": 7.1, "2 eV": 5.9, "3 eV": 7.4, "5 eV": 7.6}, "colour_CIELAB": {"L*": 63, "a*": 4, "b*": 2, "C*": 4}, "sunlight_absorbed_by_an_opaque_piece_percent": 68, "daylight_through_a_10_nm_film_percent": 51, "width_of_hyperbolic_range_eV": 0.0, "absorption_of_a_small_sphere_in_water_um2_per_um3": {"400 to 700 nm": 9.8, "700 to 1350 nm": 2.6}, "mean_interband_ε2_from_800_to_2500_nm": 4.6}, "structure": {"cell": {"a": 4.421, "b": 5.256, "c": 14.339}, "sites": [["Ca", "2a", 0, 0, 0], ["Ca", "4j", 0.5, 0, 0.3084], ["Ni", "2c", 0.5, 0.5, 0], ["P", "8l", 0, 0.2867, 0.383]], "relaxed_in": "r²SCAN", "starting_structure": "a calculated one from the Alexandria database"}, "ground_state": {"method": "r²SCAN", "program": "dft", "energy_above_hull_meV_per_atom": 79, "magnetic_order": "none"}, "notes_on_the_results": {"notes": ["In this method it is a semimetal, whose few free carriers depend on how the Fermi level is smeared. Their plasma energy comes out about 1.5 eV (1.3 along a, 2.1 along b and 0.9 along c), which is too rough to count as a value, and the plasmon gets none either.", "Up to 8 eV, the mean ε₂ of the transitions between bands has local peaks of 18 at 1.7 eV and 13 at 3.8 eV. It is already over 1 at 0.3 eV, the lowest energy that is looked at, so no onset is given.", "At 633 nm, by axis, ε is 6.3 + 2.4i along a, −5.1 + 12i along b and 13 + 4.4i along c. Depending on the polarisation, it reflects 20% along a, 56% along b and 34% along c, a contrast of 35 points by the unrounded values.", "The absorption of a small sphere of it in water has no strong, clear peak between 0.5 and 5 eV, but rises to 45 μm² per μm³ by 5 eV. The sphere's plasmon needs ε₁ near −3.5 and a small ε₂.", "From 3.82 eV to 6.60 eV, ε₁ is negative for one polarisation and positive for another, and that is the widest of several such stretches. But to count as hyperbolic it has to be larger in size than ε₂ in both, and no such range is 0.05 eV wide. Within that stretch it comes nearest at 4.00 eV, where ε is 8.2 + 5.5i along a, −5.7 + 13i along b and 3.4 + 9.3i along c."]}, "run_times": {"this_property": ["r²SCAN single point with independent-particle optics (8 atoms, 384 k-points, 103 bands, k·p interpolation between the k-points): 75 s on 4 vCPUs (AMD EPYC)."]}}